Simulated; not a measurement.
{"formula": "TiSn7O16", "space_group": "Immm", "property": "orbital make-up of the electronic states", "method": {"name": "r²SCAN, with Löwdin's projections of the states", "program": "our DFT code", "known_error": "In our tests on 61 crystals, our DFT code and VASP agreed within 0.05 eV on a centre and 1 point on a share nine times in ten, but another choice of orbitals often changes a share by 10 to 60% of itself, and typically moves a centre by 0.1 eV, or by 0.3 for an early metal's d and 0.7 for a metal's p."}, "notes": ["Our DFT code projects the states on free atoms' orbitals, made orthogonal by Löwdin's method, and our own script averages over energy, so counts and shares are approximate.", "A shell's centre is the mean energy of the middle 80% of its filled states, over all its element's atoms, and its marks are the means around their 10% and 90% points. Its count includes its share of the bonds, so a formally empty shell has one too.", "What a shell has below the lowest energy that is counted, as in the 2s bands of N, O and F, is left out, so its count can be short.", "Energies are from the valence-band top, and states are counted down to −12 eV, or −17 for Sn 5s. A shell may have gaps between its marks, so its centre is a mean and needn't be a level. Weight in a distant band can pull a mark far out, and the centre too.", "The shares of the highest filled and the lowest empty state are means over any states that are degenerate with them. Those within 0.3 eV can differ, since a flatter band nearby can outweigh that state.", "The rest of the states lies in shells that aren't named, such as most elements' outer s, or in no orbital, as between the atoms. Most metals' empty p shells aren't projected on, so their neighbours' counts and shares take in part of that weight.", "These states are calculated without spin–orbit coupling, which would split Sn 5p.", "The remaining notes are on the crystal's structure and ground state.", "The gap in r²SCAN is typically 20 to 30% too narrow, by our tests."], "structure": {"cell": {"a": 6.7, "b": 6.708, "c": 12.692}, "sites": [["Ti", "2a", 0, 0, 0], ["Sn", "2c", 0.5, 0.5, 0], ["Sn", "4i", 0, 0, 0.2474], ["Sn", "4j", 0.5, 0, 0.1236], ["Sn", "4j", 0.5, 0, 0.3757], ["O", "4e", 0.2988, 0, 0], ["O", "4f", 0.1955, 0.5, 0], ["O", "8l", 0, 0.1904, 0.1189], ["O", "8l", 0, 0.1944, 0.374], ["O", "8m", 0.3058, 0, 0.2499]], "relaxed_in": "r²SCAN", "starting_structure": "an ordered model of a disordered alloy, made by putting other elements into a structure from the Materials Project or the Crystallography Open Database and relaxing it with the learned potential PET-OMat"}, "values": {"filled_shells": {"Ti 3d": {"electrons_per_atom": 1.9, "centre_eV": -3.23, "lower_mark_eV": -5.4, "upper_mark_eV": -1.6}, "Sn 5s": {"electrons_per_atom": 0.6, "centre_eV": -6.7, "lower_mark_eV": -7.9, "upper_mark_eV": -4.5}, "Sn 5p": {"electrons_per_atom": 0.9, "centre_eV": -4.0, "lower_mark_eV": -5.7, "upper_mark_eV": -2.3}, "O 2p": {"electrons_per_atom": 5.0, "centre_eV": -2.5, "lower_mark_eV": -5.7, "upper_mark_eV": -0.8}}, "shares_within_0.3_eV_of_the_valence_band_top_percent": {"O 2p": 99, "Sn 5p": 1, "the rest": 1}, "shares_within_0.3_eV_of_the_conduction_band_bottom_percent": {"Sn 5s": 54, "O 2p": 12, "Ti 3d": 2, "Sn 5p": 1, "the rest": 31}, "shares_of_the_highest_filled_state_percent": {"O 2p": 100}, "shares_of_the_lowest_empty_state_percent": {"Sn 5s": 57, "O 2p": 8, "Ti 3d": 1, "the rest": 33}}, "ground_state": {"method": "r²SCAN", "program": "our DFT code", "energy_above_hull_meV_per_atom": 15, "magnetic_order": "none"}, "run_times": {"this_property": ["Our DFT code, r²SCAN single point with density of states (24 atoms, 5×5×5 k-mesh, 10×10×10 k-mesh for the density of states): 45 s on 16 vCPUs (Intel Xeon)."]}}